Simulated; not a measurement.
{"formula": "C26H20N6O12", "space_group": "P-1", "property": "refractive index and optical absorption", "method": {"name": "r²SCAN+rVV10 by independent particles, moved to HSE06's gap, without excitons, local fields, phonons or spin–orbit coupling", "program": "dft", "known_error": "In our tests on three crystals of molecules or rare-gas atoms the refractive index was 6 to 9% too high, partly because their relaxed cells are denser than the measured ones."}, "notes": ["Local fields, which are strong in a molecule or a molecular ion, would lower the index most along its bonds, and can halve the birefringence, though they hardly changed a carbonate's.", "The onsets rest on HSE06's gap, which is too narrow in such crystals, and leave out excitons, which lower a real edge and so take back much of that error, or reverse it. In our two tests, that gap lay 0.3 and 0.4 eV above the measured edge of absorption.", "Coordinates of k are in the reciprocal axes of the conventional cell.", "The remaining notes are on the crystal's structure and ground state.", "In a crystal of molecules, the gap in r²SCAN+rVV10 was typically 35 to 45% narrower than by G₀W₀ in our tests."], "structure": {"cell": {"a": 6.478, "b": 8.391, "c": 12.119, "alpha": 89.33, "beta": 77.73, "gamma": 72.01}, "sites": [["C", "2i", 0.0699, 0.06, 0.485], ["C", "2i", 0.0648, 0.7673, 0.4673], ["C", "2i", 0.1067, 0.7288, 0.351], ["C", "2i", 0.1555, 0.6419, 0.5359], ["C", "2i", 0.1799, 0.2452, 0.0658], ["C", "2i", 0.1985, 0.0765, 0.0735], ["C", "2i", 0.2259, 0.3082, 0.9606], ["C", "2i", 0.2279, 0.568, 0.3083], ["C", "2i", 0.2635, 0.9728, 0.9754], ["C", "2i", 0.2728, 0.4823, 0.4886], ["C", "2i", 0.2889, 0.2009, 0.864], ["C", "2i", 0.3113, 0.0297, 0.8665], ["C", "2i", 0.3709, 0.9159, 0.7593], ["H", "2i", 0.0419, 0.8249, 0.2956], ["H", "2i", 0.125, 0.0599, 0.3935], ["H", "2i", 0.1336, 0.6687, 0.6256], ["H", "2i", 0.1296, 0.3255, 0.1421], ["H", "2i", 0.16, 0.0262, 0.1551], ["H", "2i", 0.2163, 0.0159, 0.5219], ["H", "2i", 0.2179, 0.4384, 0.9512], ["H", "2i", 0.2668, 0.5291, 0.2194], ["H", "2i", 0.3411, 0.3781, 0.5376], ["H", "2i", 0.3781, 0.3214, 0.3412], ["O", "2i", 0.2125, 0.9101, 0.7195], ["O", "2i", 0.2648, 0.4314, 0.7559], ["O", "2i", 0.23, 0.7526, 0.0868], ["O", "2i", 0.3457, 0.6982, 0.9065], ["O", "2i", 0.4194, 0.1852, 0.6699], ["O", "2i", 0.4249, 0.16, 0.2752], ["N", "2i", 0.2813, 0.7953, 0.99], ["N", "2i", 0.3049, 0.4492, 0.3774], ["N", "2i", 0.3276, 0.2773, 0.7556]], "relaxed_in": "r²SCAN+rVV10", "starting_structure": "a measured one from the Crystallography Open Database"}, "values": {"refractive_index_at_long_wavelengths": 1.81, "electronic_permittivity": 3.28, "refractive_index_at_589_nm": 1.88, "refractive_index_at_589_nm_by_polarisation": {"along a": 1.58, "at 41° from c": 1.99, "at 45° from b": 2.02}, "birefringence_at_long_wavelengths": 0.392, "birefringence_at_589_nm": 0.442, "abbe_number": 16, "onset_of_direct_absorption_at_1_per_μm_eV": 3.3, "onset_above_band_gap_eV": 0.12, "onset_of_direct_absorption_at_10_per_μm_eV": 3.44, "direct_absorption_at_589_nm_per_μm": 0, "efficiency_of_an_ideal_solar_cell_0.5_μm_thick_by_direct_absorption_percent": 2.3}, "ground_state": {"method": "r²SCAN+rVV10", "program": "dft", "energy_above_hull_meV_per_atom": 422, "magnetic_order": "none"}, "notes_on_the_results": {"notes": ["Every transition is moved up by 1.10 eV, which makes the least direct gap 3.19 eV, as in HSE06. That is also its band gap, to within 0.02 eV.", "The transition across r²SCAN+rVV10's least direct gap, at the zone-boundary point k = (0, 0.5, 0), is forbidden or nearly so: its Kane energy 2|p|²/m is under 0.01 eV. The first transition at that point whose mean Kane energy is 1 eV or more lies 2.28 eV higher.", "Some polarisation reaches 1 per μm at 3.25 eV, and each has done so by 4.04 eV. But they don't all reach it at once until 4.44 eV.", "Up to 10 eV, the mean ε₂, smoothed by 0.1 eV, has 7 peaks, of which the lowest in energy and the most prominent are 1.1 at 3.5 eV, 5.3 at 5.8 eV, 2.7 at 6.9 eV and 2.5 at 8.0 eV.", "Sunlight (AM1.5G) offers 1.1 mA/cm² above the band gap of 3.18 eV, of which a film 500 nm thick on a mirror, with no reflection at its front, absorbs 0.9. With only the radiative loss of a perfect absorber with that gap, a film's efficiency would be 2.3%."]}, "run_times": {"this_property": ["HSE06 single point with band energies (64 atoms, 18 k-points, bands at 6 k-points): 53 s on 32 vCPUs (Intel Xeon).", "r²SCAN+rVV10 single point with independent-particle optics (64 atoms, 32 k-points, 264 bands, k·p interpolation between the k-points): 26 s on 16 vCPUs (AMD EPYC).", "r²SCAN+rVV10 single point with independent-particle optics (64 atoms, 32 k-points, 1 k-point for the optics, 82 empty bands): 61 s on 16 vCPUs (Intel Xeon).", "Together these used 51 vCPU-minutes."]}}